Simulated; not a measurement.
{"formula": "Ni3ZrS3", "space_group": "R-3", "property": "relaxed structure and formation energy", "method": {"name": "r²SCAN", "program": "dft", "known_error": "On magnetic metals in our tests, it missed measured formation enthalpies by 0.08 eV per atom and volumes by 2% on average. Its competing phases and elements may have used any of our builds. Put on one zero, their energies agreed within 0.13 meV per atom in nine of ten, but about one magnetic run in fifty ended in another state."}, "notes": ["A learned potential took the relaxation's first steps, and DFT finished it. No distortion of lower symmetry was looked for, except any that an order of spins or orbitals brings, so the crystal may be unstable against one.", "The hull is built from a list of measured and predicted phases of these elements, in the same method. Most of those were relaxed by a learned potential and then loosely by DFT, which in a few left the potential's cell as it was.", "In our tests the cohesive energies of 22 transition metals missed by 0.4 eV per atom on average, and a compound carries its elements' errors in proportion.", "The states at the Fermi level are averaged over about 0.1 eV.", "Our list of phases has no other structure of this formula, so none was compared.", "r²SCAN can give a metal moments that are too large, or that the real one lacks, and can choose the wrong order."], "values": {"formation_energy_eV_per_atom": -0.87, "energy_above_hull_meV_per_atom": 72, "cohesive_energy_eV_per_atom": 4.94, "band_gap_eV": 0.0, "states_at_fermi_level_per_eV_per_atom": 0.23, "unenhanced_sommerfeld_coefficient_mJ_per_K2_per_mol_of_atoms": 0.54, "density_g_per_cm3": 5.79, "volume_Å3_per_atom": 14.88, "magnetic_order": "antiferromagnetic", "kind_of_order_is_decided_in_this_method": true, "net_moment_μB_per_formula_unit": 0.0, "dimensions_of_bonding": 3, "is_polar": false, "nearest_neighbours_Å": {"Ni–S": 2.2, "Zr–S": 2.61}, "neighbours": {"Ni": "4 S at 2.20 to 2.31 Å, 3 Ni (2 at 2.62 and 1 at 2.68 Å) and 2 Zr at 3.03 and 3.05 Å [NiS₄ tetrahedron, angles 105 to 113°]", "Zr": "6 S (3 at 2.61 and 3 at 2.62 Å), 6 Ni (3 at 3.03 and 3 at 3.05 Å) and 3 Zr at 3.64 Å [ZrS₆ octahedron]", "S": "4 Ni at 2.20 to 2.31 Å and 2 Zr at 2.61 and 2.62 Å"}, "lowest_mixture_of_other_formulas": [{"formula": "NiZrS2", "space_group": "P3m1", "share_of_atoms": 0.571, "formation_energy_eV_per_atom": -1.377, "structure_is_from": "our own calculations"}, {"formula": "Ni3S2", "space_group": "R32", "share_of_atoms": 0.357, "formation_energy_eV_per_atom": -0.432, "structure_is_from": "the Materials Project"}, {"formula": "Ni", "share_of_atoms": 0.071}], "energy_above_that_mixture_meV_per_atom": 72}, "structure": {"cell": {"a": 6.303, "c": 18.167}, "sites": [["Ni", "18f", 0.0029, 0.347, 0.3772], ["Zr", "6c", 0, 0, 0.1669], ["S", "18f", 0.0012, 0.3252, 0.5836]], "relaxed_in": "r²SCAN", "before_relaxation": {"source": "a calculated one from the Alexandria database", "space_group": "R-3", "cell": {"a": 6.362, "c": 18.115}, "sites": [["Ni", "18f", 0.0045, 0.3504, 0.3782], ["Zr", "6c", 0, 0, 0.1666], ["S", "18f", 0.0024, 0.324, 0.5836]]}}, "notes_on_the_results": {"notes": ["Through its 4 S, Ni shares edges with 3 Ni and 2 Zr, and corners with 6 Ni (Ni–S–Ni 107 to 115°) and 4 Zr. Through its 6 S, Zr shares edges with 6 Ni and 3 Zr, and corners with 12 Ni.", "The formation energy is relative to ferromagnetic fcc Ni, ω-Zr (lower in r²SCAN than its usual form) and orthorhombic S₈.", "Its electrons could fill whole bands, but these overlap the next by at least 0.71 eV."]}, "run_times": {"relaxation_and_ground_state": ["The learned potential PET-OMat, first guess at the structure, which DFT may not use (14 atoms): 10 s on 4 vCPUs (Intel Xeon).", "r²SCAN single point, 2 runs (14 atoms): 13 s (245 k-points, light settings) and 15 s (4×4×4 k-mesh, spin-polarised) on 4 vCPUs (AMD EPYC).", "r²SCAN single point, 15 runs (spin-polarised): from 12 s (14 atoms, 245 k-points, light settings) to 74 s (28 atoms, 200 k-points, light settings) on 16 vCPUs (AMD EPYC), summing to 8.2 min.", "r²SCAN relaxation, 2 runs (spin-polarised): 19 s (14 atoms, 6×6×6 k-mesh, 6 steps) and 49 s (28 atoms, 256 k-points, 4 steps) on 16 vCPUs (AMD EPYC).", "r²SCAN single point, 4 runs (spin-polarised, light settings): from 51 s (28 atoms, 196 k-points) to 11 min (28 atoms, 200 k-points) on 16 vCPUs (AMD EPYC), summing to 24 min.", "r²SCAN single point with band energies, 3 runs (28 atoms, 256 k-points, spin-polarised): from 38 s (bands at 38 k-points) to 1.7 min (bands at 118 k-points) on 16 vCPUs (AMD EPYC), summing to 3.0 min.", "Together these used 9.7 vCPU-hours."]}}